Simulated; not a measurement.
{"formula": "ThMn2Ge2", "space_group": "I4/mmm", "property": "shifts of the vibrations at Γ with pressure", "method": {"name": "harmonic modes at Γ, from force constants by displacements in r²SCAN, in cells with 2% less and more volume, with the shape and atoms relaxed, in the same magnetic order", "program": "The DFT code, with our own scripts for the modes and their slopes", "known_error": "In our only test on a metal, Sb, the slope was nearly twice the measured one, while in 14 insulators without moments, half of 62 measured slopes, all under 10 cm⁻¹ per GPa, were met within 0.4."}, "notes": ["A Grüneisen parameter is −d ln ν/d ln V, and a slope is that times the frequency over the bulk modulus, both at zero pressure and 0 K.", "In our tests, two codes' Grüneisen parameters differed by up to 0.15 for lines above 170 cm⁻¹, and mostly by up to 0.4 for those from 90 to 150, and none under 90 was compared. For a line near 90 cm⁻¹ that pressure softens fast, they were −5.9 and −4.4.", "In our tests on 20 non-magnetic metals in r²SCAN, 1.5 times the k-points along each axis changed the highest line's Grüneisen parameter by 3% or less in 18, and by 10 and 14% in the other two.", "The k-points can move a metal's low modes far: in our tests a denser mesh raised one by half in one metal, and made a large imaginary one real in another.", "The vibrations are calculated without spin–orbit coupling, which can shift them with such heavy atoms.", "The remaining notes are on the crystal's structure and ground state.", "r²SCAN can give a metal moments that are too large, or that the real one lacks, and can choose the wrong order.", "r²SCAN's large moments on Mn made several metals' volumes over 5% too large in our tests."], "caution": "Some of these results are doubtful; see the notes after them.", "structure": {"cell": {"a": 4.115, "c": 11.139}, "sites": [["Th", "2a", 0, 0, 0], ["Mn", "4d", 0, 0.5, 0.25], ["Ge", "4e", 0, 0, 0.3827]], "relaxed_in": "r²SCAN", "starting_structure": "a calculated one from the Materials Project"}, "values": {"highest_mode_slope_cm-1_per_GPa": 4.0, "highest_mode_gruneisen_parameter": 1.59, "least_gruneisen_parameter_of_modes_from_50_cm-1": 1.2, "modes": [{"frequency_cm-1": 114, "symmetry": "A2u", "allowed_in": "infrared", "gruneisen_parameter": 1.8, "slope_cm-1_per_GPa": 2.1, "kinetic_energy_and_motion": "Th 51%, Ge 37%"}, {"frequency_cm-1": 116, "symmetry": "Eg", "allowed_in": "Raman", "gruneisen_parameter": 1.2, "slope_cm-1_per_GPa": 1.5, "kinetic_energy_and_motion": "Ge 59%, Mn 41%"}, {"frequency_cm-1": 121, "symmetry": "Eu", "allowed_in": "infrared", "gruneisen_parameter": 2.1, "slope_cm-1_per_GPa": 2.6, "kinetic_energy_and_motion": "Th 51%, Mn 30%, Ge 19%"}, {"frequency_cm-1": 192, "symmetry": "B1g", "allowed_in": "Raman", "gruneisen_parameter": 1.48, "slope_cm-1_per_GPa": 2.9, "kinetic_energy_and_motion": "Mn 100%"}, {"frequency_cm-1": 211, "symmetry": "A1g", "allowed_in": "Raman", "gruneisen_parameter": 1.76, "slope_cm-1_per_GPa": 3.8, "kinetic_energy_and_motion": "Ge 100%; stretches Ge–Ge"}, {"frequency_cm-1": 234, "symmetry": "Eu", "allowed_in": "infrared", "gruneisen_parameter": 1.51, "slope_cm-1_per_GPa": 3.6, "kinetic_energy_and_motion": "Ge 52%, Mn 48%; stretches Mn–Ge"}, {"frequency_cm-1": 236, "symmetry": "A2u", "allowed_in": "infrared", "gruneisen_parameter": 1.65, "slope_cm-1_per_GPa": 4.0, "kinetic_energy_and_motion": "Mn 66%, Ge 33%; stretches Mn–Ge"}, {"frequency_cm-1": 247, "symmetry": "Eg", "allowed_in": "Raman", "gruneisen_parameter": 1.59, "slope_cm-1_per_GPa": 4.0, "kinetic_energy_and_motion": "Mn 59%, Ge 41%; stretches Mn–Ge"}], "bulk_modulus_GPa": 97, "percent_change_of_axes_for_1_percent_of_volume": {"a": 0.29, "c": 0.42}}, "ground_state": {"method": "r²SCAN", "program": "dft", "energy_above_hull_meV_per_atom": 0, "magnetic_order": "antiferromagnetic"}, "notes_on_the_results": {"notes": ["If it's really a metal, free electrons largely hide the infrared lines.", "A separate calculation of its harmonic spectrum, by frozen waves, found no imaginary mode at its own wavevectors."]}, "run_times": {"this_property": ["r²SCAN relaxation in a fixed cell, 5 runs (10 atoms, 432 k-points, spin-polarised): from 19 s (2 steps) to 25 s (3 steps) on 16 vCPUs (AMD EPYC), summing to 1.8 min.", "r²SCAN finite-difference Γ-point phonons with their ground state, 3 runs (10 atoms, 432 k-points, spin-polarised): 6.2 to 9.4 min each on 16 vCPUs (Intel Xeon), summing to 22 min.", "Together these used 6.3 vCPU-hours."]}}